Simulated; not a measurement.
{"formula": "HfTiAgAu", "space_group": "P4mm", "property": "Bader charges", "method": {"name": "r²SCAN, with Bader's analysis of the density", "program": "our DFT code", "known_error": "In our tests on over 100 crystals, our DFT code's and VASP's mean charges of an element differed by 0.01 e in the median, and by about 0.3 e at most, in perchlorates, where our DFT code's match a calculation with all the electrons."}, "notes": ["A Bader charge is not an oxidation state: in a salt it's usually smaller, and in an alloy it also counts how the atoms share the space.", "Our own script averages the atoms' charges, and gives any maximum of the density on a bond between two like atoms of a non-metal or metalloid to those atoms.", "Electrons between the atoms, as in an electride, count as an atom's unless the density has a maximum there.", "The values leave out spin–orbit coupling."], "caution": "The crystal's structure or ground state is in some doubt; see the notes after the results.", "values": {"mean_charges_e": {"Hf": 0.92, "Ti": 0.9, "Ag": -0.64, "Au": -1.18}, "mean_basin_volumes_Å3": {"Hf": 17.4, "Ti": 13.3, "Ag": 19.5, "Au": 22.4}}, "structure": {"cell": {"a": 3.407, "c": 6.258}, "sites": [["Hf", "1a", 0, 0, 0], ["Ti", "1b", 0.5, 0.5, 0.2806], ["Ag", "1a", 0, 0, 0.5065], ["Au", "1b", 0.5, 0.5, 0.7585]], "relaxed_in": "r²SCAN", "starting_structure": "a calculated one from the Alexandria database"}, "ground_state": {"method": "r²SCAN", "program": "our DFT code", "energy_above_hull_meV_per_atom": 39, "magnetic_order": "antiferromagnetic"}, "notes_on_the_results": {"notes": ["The remaining notes are on the crystal's structure and ground state.", "Only some starts reach its moments, and DFT often gives such a metal moments that the real one lacks, so this one's may not be real."]}, "run_times": {"this_property": ["Our DFT code, r²SCAN single point with Bader charges (8 atoms, 1,568 k-points, spin-polarised): 62 s on 16 vCPUs (AMD EPYC)."]}}